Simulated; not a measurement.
{"formula": "Sr2CaCu3O6", "space_group": "P4/mmm", "property": "relaxed structure and formation energy", "method": {"name": "r²SCAN+U (U = 3 eV on Cu)", "program": "dft", "known_error": "On oxides, oxysalts and halides of mono- and divalent Cu in our tests, each left out of the fit of its elements' energies, it missed measured formation enthalpies by 0.02 eV per atom on average. Its competing phases and elements may have used any of our builds. Put on one zero, their energies agreed within 0.13 meV per atom in nine of ten, but about one magnetic run in fifty ended in another state."}, "notes": ["A learned potential took the relaxation's first steps, and DFT finished it. No distortion of lower symmetry was looked for, except any that an order of spins or orbitals brings, so the crystal may be unstable against one.", "The hull is built from a list of measured and predicted phases of these elements, in the same method. Most of those were relaxed by a learned potential and then loosely by DFT, which in a few left the potential's cell as it was.", "The energies of the metals with a U, and of O₂, F₂ and Cl₂, each have a shift that is fitted to measured formation enthalpies.", "The states at the Fermi level are averaged over about 0.1 eV.", "A label such as Cu1 counts that element's sites, in the structure's order.", "The formation energy is relative to fcc Sr (ferromagnetic in r²SCAN, unlike the real metal; the moments lower that metal by about 8 meV per Sr atom), fcc Ca, Cu's fitted energy and O₂'s fitted energy.", "Our list of phases has no other structure of this formula, so none was compared.", "r²SCAN+U can choose the wrong magnetic order, or give one to a crystal that really has none."], "caution": "Some of these results are doubtful; see the notes after them.", "values": {"formation_energy_eV_per_atom": -1.927, "energy_above_hull_meV_per_atom": 90, "band_gap_eV": 0.0, "states_at_fermi_level_per_eV_per_atom": 0.25, "unenhanced_sommerfeld_coefficient_mJ_per_K2_per_mol_of_atoms": 0.58, "density_g_per_cm3": 5.07, "volume_Å3_per_atom": 13.7, "magnetic_order": "antiferromagnetic", "kind_of_order_is_decided_in_this_method": false, "net_moment_μB_per_formula_unit": 0.0, "dimensions_of_bonding": 3, "is_polar": false, "nearest_neighbours_Å": {"Cu–O": 1.79, "Ca–O": 2.44, "Sr–O": 2.67}, "neighbours": {"Sr": "8 O (4 at 2.67 and 4 at 2.72 Å)", "Ca": "8 O at 2.44 Å [CaO₈ cube]", "Cu1": "2 O at 1.79 Å (180° apart)", "Cu2": "5 O (4 at 1.88 and 1 at 2.33 Å) [CuO₅ square pyramid]", "O1": "2 Cu at 1.79 and 2.33 Å (180° apart) and 4 Sr at 2.72 Å", "O2": "2 Cu at 1.88 Å (171° apart), 2 Ca at 2.44 Å and 2 Sr at 2.67 Å"}, "shortest_distances_of_other_pairs_Å": {"Ca–Cu": 3.15, "Sr–Cu": 3.18, "Cu–Cu": 3.41, "Sr–Ca": 3.46, "Sr–Sr": 3.75, "Ca–Ca": 3.75}, "lowest_mixture_of_other_formulas": [{"formula": "SrCuO2", "space_group": "Cmcm", "share_of_atoms": 0.667, "formation_energy_eV_per_atom": -1.993, "structure_is_from": "the Materials Project"}, {"formula": "Ca2CuO3", "space_group": "Immm", "share_of_atoms": 0.2, "formation_energy_eV_per_atom": -2.476, "structure_is_from": "the Materials Project"}, {"formula": "CaCu3O4", "space_group": "Pm-3n", "share_of_atoms": 0.133, "formation_energy_eV_per_atom": -1.446, "structure_is_from": "the Materials Project"}], "energy_above_that_mixture_meV_per_atom": 90}, "structure": {"cell": {"a": 3.754, "c": 11.663}, "sites": [["Sr", "2g", 0, 0, 0.2971], ["Ca", "1a", 0, 0, 0], ["Cu", "1d", 0.5, 0.5, 0.5], ["Cu", "2h", 0.5, 0.5, 0.1462], ["O", "2h", 0.5, 0.5, 0.3463], ["O", "4i", 0, 0.5, 0.134]], "relaxed_in": "r²SCAN+U (U = 3 eV on Cu)", "before_relaxation": {"source": "a calculated one from the Alexandria database", "space_group": "P4/mmm", "cell": {"a": 3.793, "c": 11.826}, "sites": [["Sr", "2g", 0, 0, 0.2946], ["Ca", "1a", 0, 0, 0], ["Cu", "1d", 0.5, 0.5, 0.5], ["Cu", "2h", 0.5, 0.5, 0.1436], ["O", "2h", 0.5, 0.5, 0.3485], ["O", "4i", 0, 0.5, 0.1344]]}}, "notes_on_the_results": {"notes": ["Through its 8 O, Sr shares faces with 4 Sr, 1 Ca and 4 Cu, and corners with 4 Sr, 4 Ca and 4 Cu. Through its 8 O, Ca shares faces with 2 Sr, edges with 4 Ca and 8 Cu, and corners with 8 Sr. Through its 2 O, Cu1 shares corners with 8 Sr and 2 Cu (Cu–O–Cu 180°). Through its 5 O, Cu2 shares faces with 4 Sr, edges with 4 Ca, and corners with 5 Cu (Cu–O–Cu 171 to 180°).", "The magnetic order is undecided, since the lowest states are too close to rank with confidence.", "Occupations of the d shells' natural orbitals, out of 1 for each spin, with U = 3 eV on Cu: Cu1, majority 1.00 × 4, 0.85 and minority 1.00 × 2, 0.96 × 2, 0.85; Cu2, majority 1.00 × 3, 0.98, 0.88 and minority 1.00 × 3, 0.97, 0.46.", "The electrons with a U may settle in several states, and this is the lowest that a search found in this cell.", "The crystal comes out as a metal with its U, which suits insulators: a U favours moments, and an order of charges or orbitals that would open a gap can be missed."]}, "run_times": {"relaxation_and_ground_state": ["The learned potential PET-MAD, first guess at the structure, which DFT may not use (12 atoms): 15 s on 4 vCPUs (AMD EPYC).", "r²SCAN+U single point, 15 runs: from 8 s (12 atoms, 128 k-points, light settings) to 32 s (24 atoms, 64 k-points, spin-polarised, light settings) on 4 vCPUs (AMD EPYC), summing to 4.6 min.", "r²SCAN+U single point, 8 runs (spin-polarised): from 12 s (24 atoms, 64 k-points, light settings) to 34 s (24 atoms, 392 k-points) on 16 vCPUs (AMD EPYC), summing to 3.0 min.", "r²SCAN+U search for the lowest filling of the orbitals, 2 runs (16 k-points, spin-polarised, light settings): 33 s (24 atoms) and 84 s (12 atoms) on 4 vCPUs (AMD EPYC).", "r²SCAN+U relaxation, 5 runs (spin-polarised): from 18 s (12 atoms, 256 k-points, 5 steps) to 53 s (24 atoms, 392 k-points, 5 steps) on 16 vCPUs (AMD EPYC), summing to 3.0 min.", "r²SCAN+U single point with band energies (24 atoms, 392 k-points, bands at 96 k-points, spin-polarised): 73 s on 16 vCPUs (Intel Xeon).", "Together these used 2.4 vCPU-hours."]}}